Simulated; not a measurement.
{"formula": "Ga2GeSe", "space_group": "I-42d", "property": "self-trapping of a carrier as a small polaron", "of": {"carrier": "hole"}, "method": {"name": "r²SCAN supercell at one k-point, searched from several distortions in PBEsol, with the carrier's self-interaction avoided by taking its energy from an orbital of the distorted, neutral cell and its forces from a run with a twentieth of it", "program": "VASP 6.6.1, with our DFT code for the permittivities", "known_error": "In 34 cases in oxides and halides, of which only three were free holes, it agreed with measurement on whether a carrier traps itself."}, "notes": ["A starting distortion around a single atom was calculated for Ga, Ge and Se."], "structure": {"cell": {"a": 5.728, "c": 11.579}, "sites": [["Ga", "8d", 0.2283, 0.25, 0.125], ["Ge", "4a", 0, 0, 0], ["Se", "4b", 0, 0, 0.5]], "relaxed_in": "r²SCAN", "starting_structure": "a calculated one from the Alexandria database"}, "values": {"trapping_energy_eV": 0.0}, "ground_state": {"method": "r²SCAN", "program": "our DFT code", "energy_above_hull_meV_per_atom": 0, "magnetic_order": "none"}, "notes_on_the_results": {"notes": ["The supercell has 48 atoms, and its images lie 10.7 Å apart. In that cell, at one mean-value k-point, away from Γ, VASP relaxed five starting distortions with PBEsol, in which none bound the hole, and then the likeliest of them with r²SCAN. In r²SCAN, at that k-point, the undistorted cell's highest filled orbital is 43% on Ge, 35% on Ga and 23% on Se, counting only what lies within spheres about the atoms.", "No self-trapped hole was found. From the likeliest starting structure it spread too far to count as localised in both functionals, even when the forces that it exerts on the atoms were artificially increased. So the trapping energy is given as 0. A large polaron, wider than the cell, isn't ruled out.", "The remaining notes are on the crystal's structure and ground state.", "At its size, the gap in r²SCAN is typically 20 to 40% too narrow, by our tests, and can be under half the real one."]}, "run_times": {"this_property": ["Our DFT code, r²SCAN single point (8 atoms, 75 k-points): 15 s on 4 vCPUs (Intel Xeon).", "Our DFT code, r²SCAN DFPT Γ-point phonons, permittivity and Born charges with their ground state (8 atoms, 147 k-points, further k-points of its own for the field's response): 79 s on 16 vCPUs (AMD EPYC)."]}}